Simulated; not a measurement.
{"material": "amorphous Zn₀.₈Sr₀.₂O₁ on GaN", "family": "amorphous insulators on GaN and silicon carbide", "design": {"channel": "GaN", "host": "Zn", "guest": "Sr", "share": 0.2, "nitrogen": 0}, "what": "one periodic stack of amorphous Zn₀.₈Sr₀.₂O₁ and GaN(0001), with two interfaces", "formula": "Ga120Sr14Zn56H18N120O79", "method": "Quenched from the melt with the learned potential PET-MAD, and partly relaxed in r²SCAN with the channel's inner planes held. The barriers use this stack's line-up, HSE06 edges for the channel, and dielectric-dependent PBE0 edges for the vibrating glass. The channel is two mirrored halves, whose backs are capped with hydrogen and face each other across a gap.", "check_against_measurements": {"summary": "Barriers for holes were compared with 18 photoemission values from three groups, mostly of simple oxides on GaN. A change of insulator within one group's values was 0.63 eV off, against 1.03 eV for predicting no change, but among the metal oxides alone it was hardly better than predicting no change. Barriers for electrons failed the same check (1.6 eV off, no better than no change), and oxynitrides, the interface's own dipole and the other properties are unchecked.", "properties": {"barrier for holes": {"bar": "missed, with an error in a change of 0.63 eV, where 0.5 was allowed and predicting no change gives 1.03", "least_change_taken_as_resolved": "0.65 eV"}}, "failed": {"barrier for electrons": "an error in a change of 1.63 eV, against a bar of 0.50 and 1.60 for predicting no change"}}, "known_limit": "Against 12 measured cases on GaN and SiC, ten of this method's conduction edges were within about 0.8 eV, as often high as low. MgO's was about 3 eV too low, and that of an oxide of Al and Ti 1.5 eV too high. So a change in the barrier for electrons between insulators was no better than predicting none.", "caveats": ["By our own rule, a cell is partly crystallised if its cations' strongest Bragg peak is over half a perfect crystal's. Glassy ones have 0.15 to 0.4 of it, and some lie between.", "The hybrid's gaps of these glasses can miss those of real films by about 2 eV either way. Silica's is 9.9 eV against a measured 8.9 (Afanas'ev and Stesmans, 2000), and MgO's barriers on GaN are 2.3 eV for holes and 0.1 for electrons, against a measured 1.2 and 2.8 (Supardan and colleagues, 2019)."], "against_photoemission": "This very pair wasn't compared. In the check's ZnO on GaN, the barrier for holes is 0.71 eV below one group's measured value. This design may miss by another amount.", "quench_ps": 15.0, "partly_crystallised": false, "strongest_bragg_peak_of_the_cations": 0.241, "barriers_ev": {"electrons": -0.504, "holes": 0.85}, "r2scan_gap_at_one_k_point_ev": 1.73, "largest_force_left_ev_angstrom": 0.05, "structure_from_learned_potential": {"lattice_angstrom": [[9.567, 5.524, 0.0], [-9.567, 5.524, 0.0], [0.0, 0.0, 49.97]], "sites_fractional": [["Ga", 0.9939, 0.4972, 0.5617], ["Ga", 0.158, 0.8299, 0.5618], ["Ga", 0.9984, 0.9973, 0.562], ["Ga", 0.1631, 0.3351, 0.5595], ["Ga", 0.3299, 0.6681, 0.5617], ["Ga", 0.3261, 0.1639, 0.5618], ["Ga", 0.4951, 0.4986, 0.5619], ["Ga", 0.663, 0.8333, 0.5605], ["Ga", 0.4943, 0.0008, 0.5592], ["Ga", 0.6609, 0.3325, 0.5633], ["Ga", 0.8255, 0.6656, 0.5644], ["Ga", 0.8278, 0.1655, 0.5599], ["N", 0.1625, 0.6651, 0.5492], ["N", 0.3242, 0.9971, 0.5485], ["N", 0.1624, 0.1666, 0.5485], ["N", 0.3306, 0.5027, 0.5486], ["N", 0.4949, 0.8325, 0.5482], ["N", 0.4939, 0.3312, 0.5492], ["N", 0.662, 0.6649, 0.5492], ["N", 0.8319, 0.9988, 0.5485], ["N", 0.6623, 0.168, 0.5481], ["N", 0.8278, 0.5001, 0.5499], ["N", 0.9926, 0.8291, 0.5491], ["N", 0.9953, 0.3331, 0.548], ["Ga", 0.1663, 0.6665, 0.5099], ["Ga", 0.3315, 0.9996, 0.5095], ["Ga", 0.1662, 0.1662, 0.5095], ["Ga", 0.3337, 0.5009, 0.5095], ["Ga", 0.4993, 0.8328, 0.5093], ["Ga", 0.4995, 0.333, 0.5101], ["Ga", 0.6668, 0.6661, 0.51], ["Ga", 0.8337, 0.9998, 0.5095], ["Ga", 0.6664, 0.1677, 0.5093], ["Ga", 0.8322, 0.5002, 0.5105], ["Ga", 0.9985, 0.8323, 0.51], ["Ga", 0.9994, 0.3337, 0.5092], ["N", 0.0, 0.5, 0.4967], ["N", 0.1667, 0.8333, 0.4967], ["N", 0.0, 0.0, 0.4967], ["N", 0.1667, 0.3333, 0.4967], ["N", 0.3333, 0.6667, 0.4967], ["N", 0.3333, 0.1667, 0.4967], ["N", 0.5, 0.5, 0.4967], ["N", 0.6667, 0.8333, 0.4967], ["N", 0.5, 0.0, 0.4967], ["N", 0.6667, 0.3333, 0.4967], ["N", 0.8333, 0.6667, 0.4967], ["N", 0.8333, 0.1667, 0.4967], ["Ga", 0.0, 0.5, 0.4575], ["Ga", 0.1667, 0.8333, 0.4575], ["Ga", 0.0, 0.0, 0.4575], ["Ga", 0.1667, 0.3333, 0.4575], ["Ga", 0.3333, 0.6667, 0.4575], ["Ga", 0.3333, 0.1667, 0.4575], ["Ga", 0.5, 0.5, 0.4575], ["Ga", 0.6667, 0.8333, 0.4575], ["Ga", 0.5, 0.0, 0.4575], ["Ga", 0.6667, 0.3333, 0.4575], ["Ga", 0.8333, 0.6667, 0.4575], ["Ga", 0.8333, 0.1667, 0.4575], ["N", 0.1667, 0.6667, 0.4447], ["N", 0.3333, 1.0, 0.4447], ["N", 0.1667, 0.1667, 0.4447], ["N", 0.3333, 0.5, 0.4447], ["N", 0.5, 0.8333, 0.4447], ["N", 0.5, 0.3333, 0.4447], ["N", 0.6667, 0.6667, 0.4447], ["N", 0.8333, 1.0, 0.4447], ["N", 0.6667, 0.1667, 0.4447], ["N", 0.8333, 0.5, 0.4447], ["N", 0.0, 0.8333, 0.4447], ["N", 1.0, 0.3333, 0.4447], ["Ga", 0.1667, 0.6667, 0.4056], ["Ga", 0.3333, 1.0, 0.4056], ["Ga", 0.1667, 0.1667, 0.4056], ["Ga", 0.3333, 0.5, 0.4056], ["Ga", 0.5, 0.8333, 0.4056], ["Ga", 0.5, 0.3333, 0.4056], ["Ga", 0.6667, 0.6667, 0.4056], ["Ga", 0.8333, 1.0, 0.4056], ["Ga", 0.6667, 0.1667, 0.4056], ["Ga", 0.8333, 0.5, 0.4056], ["Ga", 0.0, 0.8333, 0.4056], ["Ga", 1.0, 0.3333, 0.4056], ["N", 0.0, 0.5, 0.3928], ["N", 0.1667, 0.8333, 0.3928], ["N", 0.0, 0.0, 0.3928], ["N", 0.1667, 0.3333, 0.3928], ["N", 0.3333, 0.6667, 0.3928], ["N", 0.3333, 0.1667, 0.3928], ["N", 0.5, 0.5, 0.3928], ["N", 0.6667, 0.8333, 0.3928], ["N", 0.5, 0.0, 0.3928], ["N", 0.6667, 0.3333, 0.3928], ["N", 0.8333, 0.6667, 0.3928], ["N", 0.8333, 0.1667, 0.3928], ["Ga", 0.0, 0.5, 0.3536], ["Ga", 0.1667, 0.8333, 0.3536], ["Ga", 0.0, 0.0, 0.3536], ["Ga", 0.1667, 0.3333, 0.3536], ["Ga", 0.3333, 0.6667, 0.3536], ["Ga", 0.3333, 0.1667, 0.3536], ["Ga", 0.5, 0.5, 0.3536], ["Ga", 0.6667, 0.8333, 0.3536], ["Ga", 0.5, 0.0, 0.3536], ["Ga", 0.6667, 0.3333, 0.3536], ["Ga", 0.8333, 0.6667, 0.3536], ["Ga", 0.8333, 0.1667, 0.3536], ["N", 0.1667, 0.6667, 0.3408], ["N", 0.3333, 1.0, 0.3408], ["N", 0.1667, 0.1667, 0.3408], ["N", 0.3333, 0.5, 0.3408], ["N", 0.5, 0.8333, 0.3408], ["N", 0.5, 0.3333, 0.3408], ["N", 0.6667, 0.6667, 0.3408], ["N", 0.8333, 1.0, 0.3408], ["N", 0.6667, 0.1667, 0.3408], ["N", 0.8333, 0.5, 0.3408], ["N", 0.0, 0.8333, 0.3408], ["N", 1.0, 0.3333, 0.3408], ["H", 0.3333, 1.0, 0.3204], ["H", 0.1667, 0.1667, 0.3204], ["H", 0.3333, 0.5, 0.3204], ["H", 0.5, 0.8333, 0.3204], ["H", 0.6667, 0.6667, 0.3204], ["H", 0.6667, 0.1667, 0.3204], ["H", 0.8333, 0.5, 0.3204], ["H", 0.0, 0.8333, 0.3204], ["H", 1.0, 0.3333, 0.3204], ["Ga", 0.0035, 0.5031, 0.9991], ["Ga", 0.1691, 0.8317, 0.0007], ["Ga", 0.0031, 0.9988, 0.0004], ["Ga", 0.1689, 0.3343, 0.9987], ["Ga", 0.3357, 0.6695, 0.9989], ["Ga", 0.336, 0.1664, 0.0002], ["Ga", 0.5007, 0.4978, 0.0002], ["Ga", 0.6673, 0.8311, 1.0], ["Ga", 0.5058, 0.0006, 0.0006], ["Ga", 0.6718, 0.3336, 0.0003], ["Ga", 0.8354, 0.6662, 0.0002], ["Ga", 0.8392, 0.1674, 0.9999], ["N", 0.1695, 0.6667, 0.0132], ["N", 0.3371, 0.0009, 0.0128], ["N", 0.1693, 0.1681, 0.0122], ["N", 0.3344, 0.4997, 0.0121], ["N", 0.5029, 0.8333, 0.013], ["N", 0.5027, 0.3324, 0.0127], ["N", 0.6669, 0.6643, 0.0127], ["N", 0.8356, 0.9991, 0.0125], ["N", 0.6729, 0.1674, 0.013], ["N", 0.836, 0.5007, 0.013], ["N", 0.002, 0.833, 0.0131], ["N", 0.0038, 0.3345, 0.0122], ["Ga", 0.1671, 0.6664, 0.0518], ["Ga", 0.3338, 0.0001, 0.0519], ["Ga", 0.1671, 0.1674, 0.0517], ["Ga", 0.3333, 0.5001, 0.0514], ["Ga", 0.5001, 0.8329, 0.0519], ["Ga", 0.5005, 0.3334, 0.0519], ["Ga", 0.6668, 0.6664, 0.0518], ["Ga", 0.8334, 0.9999, 0.0518], ["Ga", 0.6677, 0.1668, 0.052], ["Ga", 0.8341, 0.5002, 0.0518], ["Ga", 0.0003, 0.8331, 0.052], ["Ga", 0.0008, 0.3338, 0.0515], ["N", 0.0, 0.5, 0.0648], ["N", 0.1667, 0.8333, 0.0648], ["N", 0.0, 0.0, 0.0648], ["N", 0.1667, 0.3333, 0.0648], ["N", 0.3333, 0.6667, 0.0648], ["N", 0.3333, 0.1667, 0.0648], ["N", 0.5, 0.5, 0.0648], ["N", 0.6667, 0.8333, 0.0648], ["N", 0.5, 0.0, 0.0648], ["N", 0.6667, 0.3333, 0.0648], ["N", 0.8333, 0.6667, 0.0648], ["N", 0.8333, 0.1667, 0.0648], ["Ga", 0.0, 0.5, 0.1039], ["Ga", 0.1667, 0.8333, 0.1039], ["Ga", 0.0, 0.0, 0.1039], ["Ga", 0.1667, 0.3333, 0.1039], ["Ga", 0.3333, 0.6667, 0.1039], ["Ga", 0.3333, 0.1667, 0.1039], ["Ga", 0.5, 0.5, 0.1039], ["Ga", 0.6667, 0.8333, 0.1039], ["Ga", 0.5, 0.0, 0.1039], ["Ga", 0.6667, 0.3333, 0.1039], ["Ga", 0.8333, 0.6667, 0.1039], ["Ga", 0.8333, 0.1667, 0.1039], ["N", 0.1667, 0.6667, 0.1168], ["N", 0.3333, 1.0, 0.1168], ["N", 0.1667, 0.1667, 0.1168], ["N", 0.3333, 0.5, 0.1168], ["N", 0.5, 0.8333, 0.1168], ["N", 0.5, 0.3333, 0.1168], ["N", 0.6667, 0.6667, 0.1168], ["N", 0.8333, 1.0, 0.1168], ["N", 0.6667, 0.1667, 0.1168], ["N", 0.8333, 0.5, 0.1168], ["N", 0.0, 0.8333, 0.1168], ["N", 1.0, 0.3333, 0.1168], ["Ga", 0.1667, 0.6667, 0.1559], ["Ga", 0.3333, 1.0, 0.1559], ["Ga", 0.1667, 0.1667, 0.1559], ["Ga", 0.3333, 0.5, 0.1559], ["Ga", 0.5, 0.8333, 0.1559], ["Ga", 0.5, 0.3333, 0.1559], ["Ga", 0.6667, 0.6667, 0.1559], ["Ga", 0.8333, 1.0, 0.1559], ["Ga", 0.6667, 0.1667, 0.1559], ["Ga", 0.8333, 0.5, 0.1559], ["Ga", 0.0, 0.8333, 0.1559], ["Ga", 1.0, 0.3333, 0.1559], ["N", 0.0, 0.5, 0.1687], ["N", 0.1667, 0.8333, 0.1687], ["N", 0.0, 0.0, 0.1687], ["N", 0.1667, 0.3333, 0.1687], ["N", 0.3333, 0.6667, 0.1687], ["N", 0.3333, 0.1667, 0.1687], ["N", 0.5, 0.5, 0.1687], ["N", 0.6667, 0.8333, 0.1687], ["N", 0.5, 0.0, 0.1687], ["N", 0.6667, 0.3333, 0.1687], ["N", 0.8333, 0.6667, 0.1687], ["N", 0.8333, 0.1667, 0.1687], ["Ga", 0.0, 0.5, 0.2079], ["Ga", 0.1667, 0.8333, 0.2079], ["Ga", 0.0, 0.0, 0.2079], ["Ga", 0.1667, 0.3333, 0.2079], ["Ga", 0.3333, 0.6667, 0.2079], ["Ga", 0.3333, 0.1667, 0.2079], ["Ga", 0.5, 0.5, 0.2079], ["Ga", 0.6667, 0.8333, 0.2079], ["Ga", 0.5, 0.0, 0.2079], ["Ga", 0.6667, 0.3333, 0.2079], ["Ga", 0.8333, 0.6667, 0.2079], ["Ga", 0.8333, 0.1667, 0.2079], ["N", 0.1667, 0.6667, 0.2207], ["N", 0.3333, 1.0, 0.2207], ["N", 0.1667, 0.1667, 0.2207], ["N", 0.3333, 0.5, 0.2207], ["N", 0.5, 0.8333, 0.2207], ["N", 0.5, 0.3333, 0.2207], ["N", 0.6667, 0.6667, 0.2207], ["N", 0.8333, 1.0, 0.2207], ["N", 0.6667, 0.1667, 0.2207], ["N", 0.8333, 0.5, 0.2207], ["N", 0.0, 0.8333, 0.2207], ["N", 1.0, 0.3333, 0.2207], ["H", 0.3333, 1.0, 0.2411], ["H", 0.1667, 0.1667, 0.2411], ["H", 0.3333, 0.5, 0.2411], ["H", 0.5, 0.8333, 0.2411], ["H", 0.6667, 0.6667, 0.2411], ["H", 0.6667, 0.1667, 0.2411], ["H", 0.8333, 0.5, 0.2411], ["H", 0.0, 0.8333, 0.2411], ["H", 1.0, 0.3333, 0.2411], ["O", 0.2657, 0.0329, 0.8639], ["O", 0.9874, 0.8207, 0.8333], ["O", 0.269, 0.1307, 0.6967], ["O", 0.1722, 0.8382, 0.9639], ["Zn", 0.6852, 0.302, 0.8129], ["O", 0.4978, 0.4888, 0.9622], ["Zn", 0.3162, 0.3247, 0.613], ["O", 0.0038, 0.5038, 0.9628], ["O", 0.5693, 0.2261, 0.7775], ["O", 0.5488, 0.2492, 0.6524], ["O", 0.4864, 0.0013, 0.596], ["Zn", 0.8447, 0.9935, 0.9468], ["Zn", 0.3045, 0.0064, 0.7136], ["O", 0.9239, 0.0291, 0.7901], ["O", 0.387, 0.6906, 0.8104], ["Zn", 0.62, 0.4382, 0.8844], ["O", 0.4072, 0.6977, 0.7188], ["Zn", 0.8805, 0.8247, 0.8038], ["Zn", 0.1639, 0.7994, 0.7701], ["Zn", 0.0581, 0.0131, 0.7663], ["O", 0.6699, 0.3259, 0.9634], ["O", 0.2467, 0.1712, 0.7624], ["O", 0.6463, 0.3245, 0.5998], ["Zn", 0.6836, 0.4987, 0.7115], ["Zn", 0.1703, 0.1661, 0.944], ["Zn", 0.9705, 0.2096, 0.8052], ["O", 0.1709, 0.3337, 0.9601], ["Sr", 0.5841, 0.5258, 0.828], ["Zn", 0.9758, 0.6485, 0.6139], ["Zn", 0.5057, 0.3272, 0.9464], ["O", 0.6475, 0.0427, 0.6474], ["O", 0.1499, 0.3153, 0.7034], ["Zn", 0.7188, 0.9204, 0.7833], ["Sr", 0.3497, 0.531, 0.6795], ["O", 0.0437, 0.5195, 0.7136], ["O", 0.3063, 0.1743, 0.8183], ["Zn", 0.1586, 0.5012, 0.6156], ["Zn", 0.4639, 0.8902, 0.7303], ["Zn", 0.8388, 0.0119, 0.7306], ["O", 0.5345, 0.4631, 0.6908], ["Zn", 0.2819, 0.3056, 0.7941], ["Sr", 0.6431, 0.7493, 0.6971], ["Zn", 0.6807, 0.1361, 0.7688], ["O", 0.7582, 0.4951, 0.8034], ["O", 0.5741, 0.6815, 0.6499], ["O", 0.2654, 0.8556, 0.7346], ["O", 0.5542, 0.934, 0.765], ["Zn", 0.0064, 0.4947, 0.6757], ["O", 0.608, 0.7043, 0.861], ["Zn", 0.1878, 0.9585, 0.8993], ["O", 0.8355, 0.6995, 0.7029], ["Zn", 0.9982, 0.1671, 0.6086], ["O", 0.3269, 0.9681, 0.6407], ["O", 0.1445, 0.816, 0.5994], ["Zn", 0.1628, 0.9779, 0.6232], ["Zn", 0.3715, 0.125, 0.7849], ["Zn", 0.7156, 0.1077, 0.839], ["Zn", 0.9138, 0.6171, 0.8312], ["O", 0.0233, 0.5301, 0.8252], ["Zn", 0.1218, 0.2744, 0.6639], ["Sr", 0.9249, 0.4739, 0.7728], ["O", 0.989, 0.421, 0.9109], ["O", 0.0097, 0.0001, 0.9628], ["Sr", 0.1957, 0.2282, 0.8664], ["O", 0.5079, 0.0441, 0.7037], ["Zn", 0.0075, 0.8323, 0.9473], ["Zn", 0.0212, 0.9905, 0.6896], ["O", 0.3099, 0.3306, 0.6509], ["O", 0.5708, 0.3014, 0.9121], ["Zn", 0.4771, 0.1599, 0.6158], ["Zn", 0.668, 0.6617, 0.9472], ["Sr", 0.5285, 0.8513, 0.9293], ["O", 0.7568, 0.5168, 0.7453], ["Zn", 0.4159, 0.2725, 0.6747], ["Zn", 0.5603, 0.7768, 0.8323], ["O", 0.344, 0.6734, 0.9626], ["O", 0.1606, 0.3407, 0.5971], ["Zn", 0.8095, 0.0797, 0.8915], ["Zn", 0.9871, 0.3209, 0.7154], ["Zn", 0.2051, 0.2084, 0.7261], ["Zn", 0.4345, 0.1944, 0.8496], ["O", 0.6126, 0.9561, 0.8171], ["O", 0.9894, 0.8087, 0.7709], ["Sr", 0.8066, 0.3108, 0.6309], ["Zn", 0.6478, 0.9998, 0.6106], ["O", 0.8477, 0.2866, 0.6832], ["Zn", 0.9468, 0.7188, 0.6734], ["Sr", 0.8263, 0.8683, 0.631], ["Zn", 0.2138, 0.6464, 0.7305], ["Sr", 0.8288, 0.5023, 0.9308], ["O", 0.1573, 0.1155, 0.9081], ["Zn", 0.3414, 0.5109, 0.9466], ["O", 0.6609, 0.598, 0.911], ["O", 0.6509, 0.837, 0.5973], ["O", 0.8371, 0.6742, 0.9632], ["Zn", 0.6135, 0.4258, 0.7716], ["Zn", 0.4971, 0.6714, 0.6154], ["Zn", 0.3239, 0.8405, 0.6145], ["O", 0.9646, 0.1367, 0.6459], ["Zn", 0.4902, 0.0505, 0.6635], ["O", 0.4646, 0.4494, 0.783], ["Zn", 0.8092, 0.0999, 0.6689], ["O", 0.8164, 0.1826, 0.7366], ["Zn", 0.6821, 0.1703, 0.9475], ["O", 0.0319, 0.8992, 0.6572], ["O", 0.995, 0.4942, 0.599], ["Zn", 0.1866, 0.9541, 0.8296], ["O", 0.8252, 0.1584, 0.5968], ["O", 0.7939, 0.9297, 0.911], ["O", 0.4464, 0.3711, 0.8643], ["O", 0.5146, 0.0097, 0.9637], ["O", 0.3652, 0.5969, 0.9118], ["O", 0.0132, 0.0041, 0.599], ["O", 0.7921, 0.5402, 0.8638], ["O", 0.8847, 0.1627, 0.8581], ["O", 0.8277, 0.974, 0.6911], ["Zn", 0.4289, 0.8804, 0.8001], ["Sr", 0.4742, 0.6536, 0.767], ["Zn", 0.0044, 0.3463, 0.9446], ["O", 0.4777, 0.4972, 0.5989], ["O", 0.9143, 0.5666, 0.6511], ["O", 0.1751, 0.6252, 0.7695], ["O", 0.3512, 0.9421, 0.9135], ["Zn", 0.5038, 0.6002, 0.8907], ["O", 0.8157, 0.2389, 0.7978], ["Sr", 0.1766, 0.6659, 0.9286], ["O", 0.8495, 0.1664, 0.9617], ["O", 0.3364, 0.1665, 0.9622], ["O", 0.0272, 0.7767, 0.9116], ["O", 0.1353, 0.4667, 0.6534], ["Sr", 0.9081, 0.3956, 0.8666], ["Zn", 0.8471, 0.7365, 0.7428], ["O", 0.6765, 0.8279, 0.9629], ["Sr", 0.6309, 0.4919, 0.6346], ["O", 0.8205, 0.6685, 0.6017], ["O", 0.2855, 0.9282, 0.7978], ["Zn", 0.5061, 0.1148, 0.9015], ["Zn", 0.6951, 0.1831, 0.7073], ["O", 0.6813, 0.7481, 0.8022], ["O", 0.3278, 0.6733, 0.6008], ["Zn", 0.3412, 0.9963, 0.9507], ["Sr", 0.8481, 0.7816, 0.8814], ["O", 0.1552, 0.3557, 0.8097], ["O", 0.6708, 0.1042, 0.9105], ["O", 0.6212, 0.2157, 0.8472], ["O", 0.3128, 0.1565, 0.5994], ["O", 0.0219, 0.0247, 0.7279], ["Zn", 0.1913, 0.5564, 0.8097], ["O", 0.7233, 0.8213, 0.7454]]}, "structure_after_r2scan": {"lattice_angstrom": [[9.567, 5.524, 0.0], [-9.567, 5.524, 0.0], [0.0, 0.0, 49.97]], "sites_fractional": [["Ga", 0.9956, 0.4971, 0.5617], ["Ga", 0.1596, 0.8297, 0.5618], ["Ga", 0.9996, 0.9968, 0.5619], ["Ga", 0.1648, 0.3349, 0.5596], ["Ga", 0.3317, 0.6677, 0.5617], ["Ga", 0.3271, 0.1629, 0.562], ["Ga", 0.497, 0.4982, 0.5619], ["Ga", 0.6648, 0.8333, 0.5605], ["Ga", 0.4957, 0.0007, 0.5594], ["Ga", 0.6638, 0.3334, 0.5631], ["Ga", 0.8275, 0.6657, 0.5643], ["Ga", 0.8298, 0.1655, 0.56], ["N", 0.1643, 0.6651, 0.5492], ["N", 0.3259, 0.9971, 0.5487], ["N", 0.1642, 0.1666, 0.5486], ["N", 0.3324, 0.5026, 0.5486], ["N", 0.4966, 0.8328, 0.5483], ["N", 0.4952, 0.3304, 0.5494], ["N", 0.6636, 0.6648, 0.5492], ["N", 0.8333, 0.9988, 0.5484], ["N", 0.6638, 0.1677, 0.5482], ["N", 0.8301, 0.5006, 0.5497], ["N", 0.9943, 0.829, 0.549], ["N", 0.9971, 0.333, 0.5481], ["Ga", 0.1665, 0.6665, 0.5099], ["Ga", 0.3318, 0.9997, 0.5095], ["Ga", 0.1665, 0.1663, 0.5096], ["Ga", 0.3339, 0.5009, 0.5095], ["Ga", 0.4995, 0.8329, 0.5093], ["Ga", 0.4996, 0.3328, 0.5101], ["Ga", 0.667, 0.6661, 0.51], ["Ga", 0.8339, 0.9999, 0.5095], ["Ga", 0.6666, 0.1677, 0.5094], ["Ga", 0.8326, 0.5004, 0.5104], ["Ga", 0.9987, 0.8322, 0.51], ["Ga", 0.9996, 0.3337, 0.5092], ["N", 0.0, 0.5, 0.4967], ["N", 0.1667, 0.8333, 0.4967], ["N", 0.0, 0.0, 0.4967], ["N", 0.1667, 0.3333, 0.4967], ["N", 0.3333, 0.6667, 0.4967], ["N", 0.3333, 0.1667, 0.4967], ["N", 0.5, 0.5, 0.4967], ["N", 0.6667, 0.8333, 0.4967], ["N", 0.5, 0.0, 0.4967], ["N", 0.6667, 0.3333, 0.4967], ["N", 0.8333, 0.6667, 0.4967], ["N", 0.8333, 0.1667, 0.4967], ["Ga", 0.0, 0.5, 0.4575], ["Ga", 0.1667, 0.8333, 0.4575], ["Ga", 0.0, 0.0, 0.4575], ["Ga", 0.1667, 0.3333, 0.4575], ["Ga", 0.3333, 0.6667, 0.4575], ["Ga", 0.3333, 0.1667, 0.4575], ["Ga", 0.5, 0.5, 0.4575], ["Ga", 0.6667, 0.8333, 0.4575], ["Ga", 0.5, 0.0, 0.4575], ["Ga", 0.6667, 0.3333, 0.4575], ["Ga", 0.8333, 0.6667, 0.4575], ["Ga", 0.8333, 0.1667, 0.4575], ["N", 0.1667, 0.6667, 0.4447], ["N", 0.3333, 1.0, 0.4447], ["N", 0.1667, 0.1667, 0.4447], ["N", 0.3333, 0.5, 0.4447], ["N", 0.5, 0.8333, 0.4447], ["N", 0.5, 0.3333, 0.4447], ["N", 0.6667, 0.6667, 0.4447], ["N", 0.8333, 1.0, 0.4447], ["N", 0.6667, 0.1667, 0.4447], ["N", 0.8333, 0.5, 0.4447], ["N", 0.0, 0.8333, 0.4447], ["N", 1.0, 0.3333, 0.4447], ["Ga", 0.1667, 0.6667, 0.4056], ["Ga", 0.3333, 1.0, 0.4056], ["Ga", 0.1667, 0.1667, 0.4056], ["Ga", 0.3333, 0.5, 0.4056], ["Ga", 0.5, 0.8333, 0.4056], ["Ga", 0.5, 0.3333, 0.4056], ["Ga", 0.6667, 0.6667, 0.4056], ["Ga", 0.8333, 1.0, 0.4056], ["Ga", 0.6667, 0.1667, 0.4056], ["Ga", 0.8333, 0.5, 0.4056], ["Ga", 0.0, 0.8333, 0.4056], ["Ga", 1.0, 0.3333, 0.4056], ["N", 0.0, 0.5, 0.3928], ["N", 0.1667, 0.8333, 0.3928], ["N", 0.0, 0.0, 0.3928], ["N", 0.1667, 0.3333, 0.3928], ["N", 0.3333, 0.6667, 0.3928], ["N", 0.3333, 0.1667, 0.3928], ["N", 0.5, 0.5, 0.3928], ["N", 0.6667, 0.8333, 0.3928], ["N", 0.5, 0.0, 0.3928], ["N", 0.6667, 0.3333, 0.3928], ["N", 0.8333, 0.6667, 0.3928], ["N", 0.8333, 0.1667, 0.3928], ["Ga", 0.0, 0.5, 0.3536], ["Ga", 0.1667, 0.8333, 0.3536], ["Ga", 0.0, 0.0, 0.3536], ["Ga", 0.1667, 0.3333, 0.3536], ["Ga", 0.3333, 0.6667, 0.3536], ["Ga", 0.3333, 0.1667, 0.3536], ["Ga", 0.5, 0.5, 0.3536], ["Ga", 0.6667, 0.8333, 0.3536], ["Ga", 0.5, 0.0, 0.3536], ["Ga", 0.6667, 0.3333, 0.3536], ["Ga", 0.8333, 0.6667, 0.3536], ["Ga", 0.8333, 0.1667, 0.3536], ["N", 0.1667, 0.6667, 0.3408], ["N", 0.3333, 1.0, 0.3408], ["N", 0.1667, 0.1667, 0.3408], ["N", 0.3333, 0.5, 0.3408], ["N", 0.5, 0.8333, 0.3408], ["N", 0.5, 0.3333, 0.3408], ["N", 0.6667, 0.6667, 0.3408], ["N", 0.8333, 1.0, 0.3408], ["N", 0.6667, 0.1667, 0.3408], ["N", 0.8333, 0.5, 0.3408], ["N", 0.0, 0.8333, 0.3408], ["N", 1.0, 0.3333, 0.3408], ["H", 0.3333, 1.0, 0.3204], ["H", 0.1667, 0.1667, 0.3204], ["H", 0.3333, 0.5, 0.3204], ["H", 0.5, 0.8333, 0.3204], ["H", 0.6667, 0.6667, 0.3204], ["H", 0.6667, 0.1667, 0.3204], ["H", 0.8333, 0.5, 0.3204], ["H", 0.0, 0.8333, 0.3204], ["H", 1.0, 0.3333, 0.3204], ["Ga", 0.0043, 0.504, 0.999], ["Ga", 0.1699, 0.8326, 0.0007], ["Ga", 0.0041, 0.9999, 0.0003], ["Ga", 0.1699, 0.3353, 0.9986], ["Ga", 0.3363, 0.6704, 0.999], ["Ga", 0.3369, 0.1676, 0.0001], ["Ga", 0.5018, 0.4989, 0.0002], ["Ga", 0.668, 0.8319, 0.0001], ["Ga", 0.5067, 0.0018, 0.0008], ["Ga", 0.6729, 0.3348, 0.0004], ["Ga", 0.8365, 0.6673, 0.0001], ["Ga", 0.8401, 0.1684, 0.9999], ["N", 0.1703, 0.6676, 0.0132], ["N", 0.338, 0.002, 0.0128], ["N", 0.1702, 0.1691, 0.0122], ["N", 0.3354, 0.5005, 0.012], ["N", 0.5037, 0.8342, 0.0131], ["N", 0.5036, 0.3334, 0.0127], ["N", 0.6681, 0.6653, 0.0128], ["N", 0.8367, 0.0001, 0.0125], ["N", 0.6741, 0.1687, 0.013], ["N", 0.8372, 0.502, 0.013], ["N", 0.003, 0.8341, 0.0131], ["N", 0.005, 0.3355, 0.0122], ["Ga", 0.1671, 0.6665, 0.0518], ["Ga", 0.3339, 0.0002, 0.0519], ["Ga", 0.1672, 0.1675, 0.0516], ["Ga", 0.3332, 0.5001, 0.0514], ["Ga", 0.5001, 0.8331, 0.0518], ["Ga", 0.5006, 0.3335, 0.0518], ["Ga", 0.6669, 0.6665, 0.0518], ["Ga", 0.8336, 0.0001, 0.0517], ["Ga", 0.6678, 0.167, 0.052], ["Ga", 0.8342, 0.5005, 0.0518], ["Ga", 0.0003, 0.8332, 0.052], ["Ga", 0.001, 0.334, 0.0514], ["N", 0.0, 0.5, 0.0648], ["N", 0.1667, 0.8333, 0.0648], ["N", 0.0, 0.0, 0.0648], ["N", 0.1667, 0.3333, 0.0648], ["N", 0.3333, 0.6667, 0.0648], ["N", 0.3333, 0.1667, 0.0648], ["N", 0.5, 0.5, 0.0648], ["N", 0.6667, 0.8333, 0.0648], ["N", 0.5, 0.0, 0.0648], ["N", 0.6667, 0.3333, 0.0648], ["N", 0.8333, 0.6667, 0.0648], ["N", 0.8333, 0.1667, 0.0648], ["Ga", 0.0, 0.5, 0.1039], ["Ga", 0.1667, 0.8333, 0.1039], ["Ga", 0.0, 0.0, 0.1039], ["Ga", 0.1667, 0.3333, 0.1039], ["Ga", 0.3333, 0.6667, 0.1039], ["Ga", 0.3333, 0.1667, 0.1039], ["Ga", 0.5, 0.5, 0.1039], ["Ga", 0.6667, 0.8333, 0.1039], ["Ga", 0.5, 0.0, 0.1039], ["Ga", 0.6667, 0.3333, 0.1039], ["Ga", 0.8333, 0.6667, 0.1039], ["Ga", 0.8333, 0.1667, 0.1039], ["N", 0.1667, 0.6667, 0.1168], ["N", 0.3333, 1.0, 0.1168], ["N", 0.1667, 0.1667, 0.1168], ["N", 0.3333, 0.5, 0.1168], ["N", 0.5, 0.8333, 0.1168], ["N", 0.5, 0.3333, 0.1168], ["N", 0.6667, 0.6667, 0.1168], ["N", 0.8333, 1.0, 0.1168], ["N", 0.6667, 0.1667, 0.1168], ["N", 0.8333, 0.5, 0.1168], ["N", 0.0, 0.8333, 0.1168], ["N", 1.0, 0.3333, 0.1168], ["Ga", 0.1667, 0.6667, 0.1559], ["Ga", 0.3333, 1.0, 0.1559], ["Ga", 0.1667, 0.1667, 0.1559], ["Ga", 0.3333, 0.5, 0.1559], ["Ga", 0.5, 0.8333, 0.1559], ["Ga", 0.5, 0.3333, 0.1559], ["Ga", 0.6667, 0.6667, 0.1559], ["Ga", 0.8333, 1.0, 0.1559], ["Ga", 0.6667, 0.1667, 0.1559], ["Ga", 0.8333, 0.5, 0.1559], ["Ga", 0.0, 0.8333, 0.1559], ["Ga", 1.0, 0.3333, 0.1559], ["N", 0.0, 0.5, 0.1687], ["N", 0.1667, 0.8333, 0.1687], ["N", 0.0, 0.0, 0.1687], ["N", 0.1667, 0.3333, 0.1687], ["N", 0.3333, 0.6667, 0.1687], ["N", 0.3333, 0.1667, 0.1687], ["N", 0.5, 0.5, 0.1687], ["N", 0.6667, 0.8333, 0.1687], ["N", 0.5, 0.0, 0.1687], ["N", 0.6667, 0.3333, 0.1687], ["N", 0.8333, 0.6667, 0.1687], ["N", 0.8333, 0.1667, 0.1687], ["Ga", 0.0, 0.5, 0.2079], ["Ga", 0.1667, 0.8333, 0.2079], ["Ga", 0.0, 0.0, 0.2079], ["Ga", 0.1667, 0.3333, 0.2079], ["Ga", 0.3333, 0.6667, 0.2079], ["Ga", 0.3333, 0.1667, 0.2079], ["Ga", 0.5, 0.5, 0.2079], ["Ga", 0.6667, 0.8333, 0.2079], ["Ga", 0.5, 0.0, 0.2079], ["Ga", 0.6667, 0.3333, 0.2079], ["Ga", 0.8333, 0.6667, 0.2079], ["Ga", 0.8333, 0.1667, 0.2079], ["N", 0.1667, 0.6667, 0.2207], ["N", 0.3333, 1.0, 0.2207], ["N", 0.1667, 0.1667, 0.2207], ["N", 0.3333, 0.5, 0.2207], ["N", 0.5, 0.8333, 0.2207], ["N", 0.5, 0.3333, 0.2207], ["N", 0.6667, 0.6667, 0.2207], ["N", 0.8333, 1.0, 0.2207], ["N", 0.6667, 0.1667, 0.2207], ["N", 0.8333, 0.5, 0.2207], ["N", 0.0, 0.8333, 0.2207], ["N", 1.0, 0.3333, 0.2207], ["H", 0.3333, 1.0, 0.2411], ["H", 0.1667, 0.1667, 0.2411], ["H", 0.3333, 0.5, 0.2411], ["H", 0.5, 0.8333, 0.2411], ["H", 0.6667, 0.6667, 0.2411], ["H", 0.6667, 0.1667, 0.2411], ["H", 0.8333, 0.5, 0.2411], ["H", 0.0, 0.8333, 0.2411], ["H", 1.0, 0.3333, 0.2411], ["O", 0.2735, 0.0287, 0.8633], ["O", 0.9942, 0.8201, 0.8331], ["O", 0.2703, 0.1273, 0.6957], ["O", 0.1739, 0.8398, 0.964], ["Zn", 0.6929, 0.2994, 0.8121], ["O", 0.5005, 0.4912, 0.9622], ["Zn", 0.3197, 0.324, 0.6129], ["O", 0.0055, 0.5046, 0.9629], ["O", 0.578, 0.2251, 0.7769], ["O", 0.5482, 0.2442, 0.6514], ["O", 0.488, 0.0016, 0.5965], ["Zn", 0.8459, 0.9943, 0.9469], ["Zn", 0.3082, 0.0019, 0.7115], ["O", 0.9329, 0.027, 0.7891], ["O", 0.3957, 0.6921, 0.8102], ["Zn", 0.6207, 0.4379, 0.8842], ["O", 0.4142, 0.6954, 0.7183], ["Zn", 0.8891, 0.8239, 0.8033], ["Zn", 0.1754, 0.7994, 0.7692], ["Zn", 0.0672, 0.0101, 0.765], ["O", 0.6723, 0.3288, 0.9635], ["O", 0.2551, 0.1713, 0.7616], ["O", 0.654, 0.3281, 0.5996], ["Zn", 0.6959, 0.4966, 0.7105], ["Zn", 0.1723, 0.1671, 0.9434], ["Zn", 0.9809, 0.21, 0.8027], ["O", 0.173, 0.3347, 0.9599], ["Sr", 0.5903, 0.5245, 0.8277], ["Zn", 0.9797, 0.6489, 0.6138], ["Zn", 0.5081, 0.3295, 0.9464], ["O", 0.6538, 0.0448, 0.647], ["O", 0.1587, 0.3187, 0.7032], ["Zn", 0.7277, 0.9173, 0.7819], ["Sr", 0.3566, 0.5362, 0.6785], ["O", 0.047, 0.5176, 0.7134], ["O", 0.3106, 0.1695, 0.8177], ["Zn", 0.1614, 0.5009, 0.6155], ["Zn", 0.4695, 0.888, 0.7295], ["Zn", 0.8445, 0.008, 0.7296], ["O", 0.5451, 0.4608, 0.6899], ["Zn", 0.2888, 0.3037, 0.7937], ["Sr", 0.6514, 0.7437, 0.6972], ["Zn", 0.6886, 0.1341, 0.7681], ["O", 0.7645, 0.493, 0.8034], ["O", 0.5793, 0.6813, 0.6498], ["O", 0.2708, 0.8533, 0.7331], ["O", 0.563, 0.9322, 0.764], ["Zn", 0.0098, 0.4965, 0.6757], ["O", 0.6144, 0.704, 0.8605], ["Zn", 0.1927, 0.9579, 0.8988], ["O", 0.8457, 0.6964, 0.7027], ["Zn", 0.002, 0.1655, 0.6085], ["O", 0.3204, 0.9458, 0.6434], ["O", 0.1488, 0.8164, 0.5993], ["Zn", 0.1697, 0.975, 0.624], ["Zn", 0.3799, 0.1248, 0.7841], ["Zn", 0.73, 0.1079, 0.8379], ["Zn", 0.9188, 0.6159, 0.8313], ["O", 0.0305, 0.5311, 0.8247], ["Zn", 0.1276, 0.2788, 0.6637], ["Sr", 0.9343, 0.4779, 0.7729], ["O", 0.993, 0.4242, 0.911], ["O", 0.0119, 0.0022, 0.9627], ["Sr", 0.1993, 0.2205, 0.8648], ["O", 0.5128, 0.0437, 0.7033], ["Zn", 0.0099, 0.8346, 0.9471], ["Zn", 0.0321, 0.998, 0.6885], ["O", 0.3158, 0.3336, 0.6508], ["O", 0.5732, 0.3025, 0.9123], ["Zn", 0.4862, 0.1648, 0.6149], ["Zn", 0.671, 0.6644, 0.9469], ["Sr", 0.53, 0.854, 0.9297], ["O", 0.7632, 0.5145, 0.745], ["Zn", 0.4195, 0.2717, 0.6743], ["Zn", 0.5716, 0.7784, 0.8313], ["O", 0.3443, 0.674, 0.9628], ["O", 0.164, 0.3404, 0.5972], ["Zn", 0.811, 0.0791, 0.8919], ["Zn", 0.9924, 0.3194, 0.7147], ["Zn", 0.2119, 0.209, 0.7255], ["Zn", 0.443, 0.1901, 0.8488], ["O", 0.6242, 0.9574, 0.816], ["O", 0.9993, 0.8067, 0.7704], ["Sr", 0.8123, 0.3111, 0.6309], ["Zn", 0.651, 0.9991, 0.6104], ["O", 0.8523, 0.2856, 0.6828], ["Zn", 0.959, 0.7232, 0.6732], ["Sr", 0.8305, 0.8665, 0.6307], ["Zn", 0.22, 0.6439, 0.7297], ["Sr", 0.8311, 0.5039, 0.9303], ["O", 0.1629, 0.116, 0.9075], ["Zn", 0.3442, 0.5129, 0.9466], ["O", 0.6643, 0.5986, 0.9109], ["O", 0.6543, 0.8365, 0.5973], ["O", 0.8393, 0.6759, 0.9631], ["Zn", 0.6208, 0.4253, 0.7714], ["Zn", 0.5018, 0.6702, 0.6152], ["Zn", 0.3262, 0.8368, 0.6147], ["O", 0.9722, 0.1371, 0.646], ["Zn", 0.4926, 0.0462, 0.6627], ["O", 0.4718, 0.448, 0.783], ["Zn", 0.8147, 0.0979, 0.6685], ["O", 0.8221, 0.1776, 0.7356], ["Zn", 0.684, 0.1732, 0.9475], ["O", 0.0378, 0.901, 0.6565], ["O", 0.9981, 0.4942, 0.5989], ["Zn", 0.194, 0.9525, 0.8286], ["O", 0.8289, 0.1582, 0.5969], ["O", 0.7935, 0.9273, 0.9113], ["O", 0.4513, 0.3639, 0.863], ["O", 0.5167, 0.0126, 0.964], ["O", 0.3723, 0.6028, 0.912], ["O", 0.015, 0.0027, 0.5987], ["O", 0.7978, 0.5398, 0.8642], ["O", 0.8927, 0.1627, 0.8589], ["O", 0.8335, 0.9703, 0.6901], ["Zn", 0.44, 0.8824, 0.7993], ["Sr", 0.4784, 0.6508, 0.7667], ["Zn", 0.0056, 0.3469, 0.9445], ["O", 0.482, 0.496, 0.5989], ["O", 0.9171, 0.5666, 0.651], ["O", 0.1853, 0.6252, 0.7688], ["O", 0.3548, 0.9435, 0.9139], ["Zn", 0.5116, 0.6096, 0.8908], ["O", 0.8253, 0.2392, 0.7966], ["Sr", 0.1785, 0.6674, 0.9282], ["O", 0.8507, 0.1673, 0.9618], ["O", 0.3383, 0.1688, 0.9622], ["O", 0.0304, 0.7787, 0.9116], ["O", 0.1387, 0.4676, 0.6533], ["Sr", 0.9153, 0.3955, 0.8663], ["Zn", 0.8559, 0.7324, 0.7425], ["O", 0.678, 0.8291, 0.9631], ["Sr", 0.6365, 0.4928, 0.6349], ["O", 0.8239, 0.6684, 0.6016], ["O", 0.2953, 0.928, 0.797], ["Zn", 0.509, 0.1163, 0.9015], ["Zn", 0.7003, 0.1813, 0.7067], ["O", 0.69, 0.7473, 0.8017], ["O", 0.3316, 0.6718, 0.6008], ["Zn", 0.343, 0.9985, 0.9507], ["Sr", 0.8534, 0.7827, 0.8812], ["O", 0.163, 0.3563, 0.809], ["O", 0.6735, 0.106, 0.9108], ["O", 0.6302, 0.2122, 0.8461], ["O", 0.3163, 0.1537, 0.6], ["O", 0.0291, 0.0263, 0.7271], ["Zn", 0.2, 0.5582, 0.8095], ["O", 0.7325, 0.818, 0.7448]]}, "definitions": "The barrier for holes is the channel's valence edge less the insulator's, and that for electrons is the insulator's conduction edge less the channel's. By our own rule, the glass's valence edge passes over one filled level for every 20 anions, which in oxides usually puts it 0.2 to 0.7 eV under the highest, and with nitrogen can put it further. Its conduction edge passes over up to as many empty levels that are spread over fewer than ten atoms.", "run_times": ["r²SCAN and HSE06 on the channel's crystal (4 atoms): 11 s on 16 vCPUs (Intel Xeon).", "melt, quench and vibrations of the glass with PET-MAD, 6 runs (130 atoms): 2,488 to 2,893 s each on 4 vCPUs (AMD EPYC).", "r²SCAN relaxation of the glass in the DFT code, 6 runs (130 atoms): 944 to 1,927 s each on 16 vCPUs (Intel Xeon).", "levels of the glass in the DFT code, once with HSE06 and twice with dielectric-dependent PBE0, 6 runs (130 atoms): 876 to 1,721 s each on 16 vCPUs (Intel Xeon).", "melt and quench of the insulator on the channel with PET-MAD, 10 runs (317 atoms): 658 to 2,556 s each on 16 vCPUs (AMD EPYC, Intel Xeon).", "r²SCAN relaxation of the stack in the DFT code, 10 runs (407 atoms): 626 to 1,497 s each on 16 vCPUs (Intel Xeon)."]}